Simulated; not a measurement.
{"formula": "Ge3N4", "space_group": "I-43d", "property": "elastic stiffness", "method": {"name": "r²SCAN, from the stresses under strains of about 1% with the atoms relaxed, at 0 K", "program": "dft", "known_error": "In our tests of r²SCAN on semiconductors and insulators without moments, the bulk modulus was typically 6% from the measured one (167 crystals), and the shear modulus 4%, mostly too high (57)."}, "notes": ["The constants are the independent ones, in Voigt's notation.", "The first three moduli are a polycrystal's, as Hill's means of Reuss's and Voigt's bounds, and they give the sound speeds and the Debye temperature. The hydrostatic bulk modulus is a single crystal's, in the limit of zero pressure. The minimum conductivity is Cahill's estimate of what vibrations alone would carry in the same solid fully disordered, at high temperature, and isn't the crystal's.", "An elastically stable crystal can still have unstable vibrations.", "The remaining notes are on the crystal's structure and ground state.", "A real form can lie above another if it is made at high pressure or temperature. DFT can also misrank two forms, as r²SCAN puts rutile above anatase, and hcp Co above bcc.", "The gap in r²SCAN is typically 20 to 30% too narrow, by our tests."], "caution": "The crystal's structure or ground state is in some doubt; see the notes after the results.", "structure": {"cell": {"a": 6.806}, "sites": [["Ge", "12a", 0.375, 0, 0.25], ["N", "16c", 0.2227, 0.2227, 0.2227]], "relaxed_in": "r²SCAN", "starting_structure": "a calculated one from the Alexandria database"}, "values": {"bulk_modulus_GPa": 206, "shear_modulus_GPa": 112, "young_modulus_GPa": 284, "poisson_ratio": 0.27, "elastically_stable": true, "elastic_constants_GPa": {"C11": 291, "C12": 164, "C44": 163}, "density_g_per_cm3": 5.77, "hydrostatic_bulk_modulus_GPa": 206, "bulk_modulus_bounds_GPa": [206, 206], "shear_modulus_bounds_GPa": [100, 123], "universal_anisotropy_index": 1.1, "bulk_over_shear_modulus": 1.84, "young_moduli_along_x_y_z_GPa": [174, 174, 174], "linear_compressibilities_along_x_y_z_per_TPa": [1.62, 1.62, 1.62], "longitudinal_sound_speed_km_per_s": 7.85, "transverse_sound_speed_km_per_s": 4.4, "mean_sound_speed_km_per_s": 4.9, "debye_temperature_K": 651, "minimum_lattice_thermal_conductivity_W_per_m_K": 1.8}, "measured": ["Measured on Ge3N4 (γ, spinel, Fd-3m): bulk modulus 295 GPa (equation of state).", "Measured on Ge3N4 (Fd-3m): bulk modulus 295 GPa (powder, high-pressure equation of state).", "Measured on Ge3N4 (Fd-3m): bulk modulus 322 GPa (laser ultrasonics).", "Measured on Ge3N4 (hexagonal): density 5.25 g/cm³ (powder, 298 K).", "Measured on Ge3N4 (phase not stated): density 5.25 g/cm³ (300 K).", "Measured on Ge3N4 (Fd-3m): shear modulus 188 GPa (laser ultrasonics).", "Measured on Ge3N4 (γ, spinel, Fd-3m): shear modulus 141 GPa (nanoindentation)."], "ground_state": {"method": "r²SCAN", "program": "dft", "energy_above_hull_meV_per_atom": 58, "magnetic_order": "none"}, "notes_on_the_results": {"notes": ["The remaining notes are on the crystal's structure and ground state.", "The crystal lies 58 meV per atom above another structure of this formula, one from the Materials Project in space group P31c."]}, "run_times": {"this_property": ["r²SCAN relaxation in a fixed cell for the elastic constants, 2 runs (14 atoms, 5×5×5 k-mesh, 4 steps): 7 to 12 s each on 16 vCPUs (AMD EPYC)."]}}